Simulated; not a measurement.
{"formula": "CdZn4Se5", "space_group": "R3m", "property": "point defect", "of": {"defect": "Nd on Cd's site"}, "method": {"name": "HSE06 supercell at one k-point, with the atoms held where r²SCAN left them after a search in PBEsol, and corrected for its size, with the 4f electrons of Nd held in the core, as many as Nd³⁺ has", "program": "VASP 6.6.1, with our DFT code for the band gap and the permittivities, and pydefect 0.10.1 for the correction", "known_error": "This sort of defect wasn't checked systematically, but donors' levels deeper than 0.1 eV were 0.3 eV from measured ones on average, and anion vacancies' 0.5 eV; any level at which the 4f shell of Nd gains or loses an electron is missing, and so is any charge that needs one."}, "notes": ["Charges from +1 to −1 were calculated, in a supercell of 70 atoms whose images lie 10.7 Å apart. There, at one mean-value k-point, away from Γ, VASP relaxed eleven defect structures with PBEsol, and then, with r²SCAN, the best at each charge that the defect held. A relaxation stops, often at its first step in the second functional, once it is predicted to gain under 4 meV more in the first or 8 meV in the second, and that gain is counted. One that runs out of steps may have up to 50 meV left. The size correction (after Kumagai and Oba) uses a static permittivity of 9.6 to 9.8 by axis.", "The 4f electrons of Nd are held in the core, so any band edge, level or trapping that they would bring is left out.", "Only the nearest neighbours are listed, so longer bonds may be left out.", "A shallow level's depth isn't the hybrid's own, since the model takes its mass and permittivity from the study in r²SCAN.", "The remaining notes are on the crystal's structure and ground state.", "The gap in r²SCAN is typically 20 to 30% too narrow, by our tests."], "caution": "The crystal's structure or ground state is in some doubt; see the notes after the results.", "values": {"host_band_gap_eV": 1.91, "stable_charges": [1, 0], "transition_levels": [{"charges": "+1/0", "above_valence_band_eV": 1.89, "below_conduction_band_eV": 0.02, "kind": "shallow donor"}]}, "structure": {"cell": {"a": 4.061, "c": 50.14}, "sites": [["Cd", "3a", 0, 0, 0], ["Zn", "3a", 0, 0, 0.1979], ["Zn", "3a", 0, 0, 0.4018], ["Zn", "3a", 0, 0, 0.5958], ["Zn", "3a", 0, 0, 0.7998], ["Se", "3a", 0, 0, 0.0526], ["Se", "3a", 0, 0, 0.2468], ["Se", "3a", 0, 0, 0.4507], ["Se", "3a", 0, 0, 0.6445], ["Se", "3a", 0, 0, 0.8487]], "relaxed_in": "r²SCAN", "starting_structure": "a calculated one from the Alexandria database"}, "ground_state": {"method": "r²SCAN", "program": "our DFT code", "energy_above_hull_meV_per_atom": 17, "magnetic_order": "none"}, "notes_on_the_results": {"notes": ["VASP then ran HSE06 on two of the defect's structures and on the perfect cell, with the atoms held. Those are the states that were stable in r²SCAN or might become so, and the hybrid hasn't tested any other charge. The valence-band top is the perfect cell's highest level, moved by r²SCAN's step from its k-point to the true top, and the gap of 1.9 eV is HSE06's by our DFT code.", "As the Fermi level rises through the gap, the defect's charge goes from +1 to 0. (+1/0) is shallow: no deeper state of its electron was found, and a hydrogen-like model with a calculated band mass of 0.13 free-electron masses binds it by roughly 0.019 eV. No negative state was found to be stable in the gap.", "Counting from the valence-band top, the study from r²SCAN's energies, in the same gap, has (+1/0) shallow, about 0.019 eV from the conduction-band bottom by a hydrogen-like model.", "At a charge of +1, it has 4 Se at 2.75 to 2.83 Å, where Cd had 4 Se at 2.59 to 2.64 Å.", "The remaining notes are on the crystal's structure and ground state.", "Another structure of this formula, one from the Materials Project in space group I-4m2, lies 8 meV per atom below the crystal."]}, "run_times": {"this_property": ["Our DFT code, r²SCAN single point (10 atoms, 49 k-points): 9 s on 4 vCPUs (AMD EPYC).", "Our DFT code, HSE06 single point (10 atoms, 100 k-points): 84 s on 16 vCPUs (AMD EPYC).", "Our DFT code, r²SCAN single point with band energies (10 atoms, 100 k-points, bands at 4 k-points): 11 s on 4 vCPUs (AMD EPYC).", "Our DFT code, r²SCAN DFPT Γ-point phonons, permittivity and Born charges with their ground state (10 atoms, 121 k-points, further k-points of its own for the field's response): 79 s on 16 vCPUs (AMD EPYC).", "pydefect, finite-size charge corrections, 12 runs: 2 to 6 s each on 4 vCPUs, summing to 31 s.", "Its runs, timed or not, include those on the perfect crystal, and the semilocal search for the defect's structures."]}}